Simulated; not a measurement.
{"formula": "GaCr4Te8", "space_group": "F-43m", "property": "Bader charges", "method": {"name": "r²SCAN+rVV10, with Bader's analysis of the density", "program": "our DFT code", "known_error": "In our tests on over 100 crystals, our DFT code's and VASP's mean charges of an element differed by 0.01 e in the median, and by about 0.3 e at most, in perchlorates, where our DFT code's match a calculation with all the electrons."}, "notes": ["A Bader charge is not an oxidation state: in a salt it's usually smaller, and in an alloy it also counts how the atoms share the space.", "Our own script averages the atoms' charges, and gives any maximum of the density on a bond between two like atoms of a non-metal or metalloid to those atoms.", "Electrons between the atoms, as in an electride, count as an atom's unless the density has a maximum there.", "The values leave out spin–orbit coupling.", "The remaining notes are on the crystal's structure and ground state.", "r²SCAN+rVV10 can give a metal moments that are too large, or that the real one lacks, and can choose the wrong order."], "structure": {"cell": {"a": 11.22}, "sites": [["Ga", "4a", 0, 0, 0], ["Cr", "16e", 0.3817, 0.3817, 0.3817], ["Te", "16e", 0.1352, 0.1352, 0.1352], ["Te", "16e", 0.6212, 0.6212, 0.6212]], "relaxed_in": "r²SCAN+rVV10", "starting_structure": "a calculated one, made by putting other elements into a structure from the Materials Project or the Crystallography Open Database and relaxing it with the learned potential PET-OMat"}, "values": {"mean_charges_e": {"Ga": 0.67, "Cr": 0.99, "Te": -0.58}, "mean_basin_volumes_Å3": {"Ga": 18.5, "Cr": 12.2, "Te": 35.7}}, "ground_state": {"method": "r²SCAN+rVV10", "program": "our DFT code", "energy_above_hull_meV_per_atom": 8, "magnetic_order": "ferromagnetic"}, "run_times": {"this_property": ["Our DFT code, r²SCAN+rVV10 single point with Bader charges (13 atoms, 8×8×8 k-mesh, spin-polarised): 53 s on 16 vCPUs (AMD EPYC)."]}}